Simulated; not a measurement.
{"formula": "Li8AmO6", "space_group": "R-3", "property": "electric field gradients and quadrupole couplings", "method": {"name": "r²SCAN", "program": "dft", "known_error": "In our tests on 74 crystals, none a known magnet or with a U, 83 quadrupole couplings lay typically 10% from the measured ones, but small ones can be far off, and in four salts with nearly degenerate d orbitals Fe's Mössbauer splittings were mostly 1.6 to 3 times too large."}, "notes": ["The gradients are for atoms at rest. Vzz is the tensor's principal value of largest size. A coupling is the size of eQVzz/h, for the isotope's tabulated quadrupole moment Q (Stone, IAEA, INDC(NDS)-0833, 2021). A site's number counts its element's sites in the structure's order.", "Spin–orbit coupling is left out, which can move the gradients at and beside Am. In our tests it moved some heavy elements' by next to nothing, and Bi's in Bi₂Se₃ by over half.", "The gradients are those of the magnetic state, whose order, uneven filling of the orbitals or slight distortion can give a site a gradient or an asymmetry that the structure's symmetry forbids. Where it makes a site's atoms differ, the largest is given. An NQR line leaves out the hyperfine field of that order, which would split it.", "The remaining notes are on the crystal's structure and ground state.", "Nearly all the compounds of Am from which the hull is built are copies of like elements' compounds, so a missing competing phase is likelier than usual.", "A partly filled 5f shell has several states in r²SCAN, and a calculation can end in one that is up to 0.1 eV per atom above the lowest, with another gap and another ranking of the magnetic orders. In our tests against measurement, r²SCAN bound trivalent americium too weakly, by about 0.8 eV for each Am atom, and tetravalent by 0.4. So it can make americium divalent where it really isn't.", "r²SCAN puts the filled 5f levels of americium too high and the empty ones too low, so the real gap may be much wider than r²SCAN's, as it was by 1.5 to 2 eV in our tests of three dioxides.", "With spin–orbit coupling a gap in r²SCAN is usually too narrow, so it needn't be nearer the real one than the gap without.", "r²SCAN can choose the wrong magnetic order, or give one to a crystal that really has none."], "caution": "The crystal's structure or ground state is in some doubt; see the notes after the results.", "structure": {"cell": {"a": 5.529, "c": 16.209}, "sites": [["Li", "6c", 0, 0, 0.3584], ["Li", "18f", 0.0195, 0.3097, 0.2095], ["Am", "3a", 0, 0, 0], ["O", "18f", 0.0096, 0.3611, 0.7531]], "relaxed_in": "r²SCAN", "starting_structure": "a guess, made by putting other elements into another crystal's structure, with its cell estimated from like compounds, by learned potentials and a fit to DFT's volumes"}, "values": {"sites": {"Li1": {"Vzz_1e21_V_per_m2": 0.085, "asymmetry": 0.0, "Vzz_axis": "along c", "isotope": "7Li", "quadrupole_coupling_size_MHz": 0.083, "highest_NQR_line_MHz": 0.041}, "Li2": {"Vzz_1e21_V_per_m2": -0.114, "asymmetry": 0.52, "Vzz_axis": "at 12° to its shortest bond (to O)", "isotope": "7Li", "quadrupole_coupling_size_MHz": 0.11, "highest_NQR_line_MHz": 0.057}, "Am": {"Vzz_1e21_V_per_m2": null}, "O": {"Vzz_1e21_V_per_m2": -0.78, "asymmetry": 0.71, "isotope": "17O", "quadrupole_coupling_size_MHz": 0.486, "highest_NQR_line_MHz": 0.135}}}, "ground_state": {"method": "r²SCAN", "program": "dft", "energy_above_hull_meV_per_atom": 10, "magnetic_order": "ferromagnetic", "kind_of_order_is_decided_in_this_method": false}, "notes_on_the_results": {"notes": ["In 10²¹ V/m², Vzz comes out as −41.2 (asymmetry 0.00) at Am. That isn't given as a value, since the f shell may be partly filled, and this calculation can't be relied on for which of its orbitals are filled.", "The remaining notes are on the crystal's structure and ground state.", "The ground state's moments on americium are the spins alone, without the orbital moments that spin–orbit coupling brings. The real moments on americium, and their order, may be quite different, or they may vanish.", "The magnetic order is undecided, since the lowest states are too close to rank with confidence.", "The gap depends on the order: in r²SCAN and on the same k-points, another state, with opposed spins and no net moment, has a gap that is 0.07 eV wider."]}, "run_times": {"this_property": ["r²SCAN single point with electric field gradients (15 atoms, 400 k-points, spin-polarised): 9 s on 16 vCPUs (AMD EPYC)."]}}